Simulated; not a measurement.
{"formula": "RbBa2V2F11", "space_group": "I4/mmm", "property": "magnetic ground state among collinear orders", "method": {"name": "r²SCAN+U (U = 1 eV on V)", "program": "dft", "known_error": "On oxides and halides with a U in our tests, it told rightly whether a magnet has a net moment or is an antiferromagnet in 158 of 184, missed measured ordered moments by 0.3 μB on average, and gave an order to 10 of 11 that really have none. Its competing phases and elements may have used any of our builds. Put on one zero, their energies agreed within 0.13 meV per atom in nine of ten, but about one magnetic run in fifty ended in another state."}, "notes": ["The moments are spins alone, and a site's is that within a sphere whose radius is about 0.4 of its atom's shortest bond.", "In our tests on five chlorides and bromides, the gap in r²SCAN with a U was up to 1.5 eV too narrow. We have tested no fluoride, whose gap may be several eV too narrow."], "caution": "Some of these results are doubtful; see the notes after them.", "structure": {"cell": {"a": 5.852, "c": 15.851}, "sites": [["Rb", "2a", 0, 0, 0], ["Ba", "4d", 0, 0.5, 0.25], ["V", "4e", 0, 0, 0.3772], ["F", "2b", 0, 0, 0.5], ["F", "4e", 0, 0, 0.2519], ["F", "16m", 0.2312, 0.2312, 0.3681]], "relaxed_in": "r²SCAN+U (U = 1 eV on V)", "starting_structure": "a calculated one, made by putting other elements into a structure from the Materials Project or the Crystallography Open Database and relaxing it with the learned potential PET-OMat"}, "values": {"magnetic_order": "antiferromagnetic", "kind_of_order_is_decided_in_this_method": true, "net_moment_μB_per_formula_unit": 0.0, "site_moments_μB": {"V": [1.52, -1.52]}, "list_of_orders": [{"order": "the ground state's order (spins opposed in all of the V–V pairs at 3.88 Å, all at 5.76 Å and none at 5.89 Å)", "energy_meV_per_magnetic_atom": -7.7}, {"order": "spins opposed in all of the V–V pairs at 3.88 Å, half at 5.76 Å and half at 5.89 Å", "energy_meV_per_magnetic_atom": -7.7}, {"order": "spins opposed in all of the V–V pairs at 3.88 Å, none at 5.76 Å and none at 5.89 Å", "energy_meV_per_magnetic_atom": -7.7}, {"order": "spins opposed in all of the V–V pairs at 3.88 Å, half at 5.76 Å and all at 5.89 Å", "energy_meV_per_magnetic_atom": -7.6}, {"order": "parallel spins", "energy_meV_per_magnetic_atom": 0}]}, "ground_state": {"method": "r²SCAN+U", "program": "dft", "energy_above_hull_meV_per_atom": 17}, "notes_on_the_results": {"notes": ["By their coarse meshes of k-points, the list's energies can be several meV off.", "Spins are opposed in all of the V–V pairs at 3.89 Å. The spins form alternating (001) layers, 4.0 Å apart. The pairs that F bridges at over 140° are V–F–V at 3.89 Å (180°), all opposed.", "This is the lowest state found from 11 collinear starts. The list's distances and energies, per V, are from rougher runs with fewer k-points, on the structure relaxed from parallel spins. With the two compared states relaxed and with the full k-points, this state lies 13.0 meV per V below parallel spins. The list leaves out further states, from −0.1 up.", "The electrons with a U may settle in several states, and this is the lowest that a search found in this cell. A run that starts from free atoms' orbitals, with high parallel spins, ends instead in another insulating state. That lies 38 meV per atom above the lowest state that a search of the orbitals finds, with both on a starting guess that a learned potential had relaxed and DFT hadn't."]}}